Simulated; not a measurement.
{"formula": "KScVCl6", "space_group": "P-31c", "property": "magnetic ordering temperature, exchange couplings and magnons", "method": {"name": "r²SCAN+U+rVV10 (U = 1 eV on V) fit to collinear orders' energies, with a classical Monte Carlo", "program": "The DFT code and UppASD 6.0.2", "known_error": "On oxides and fluorides with a U it was mostly too low, and came within a quarter of the measured ordering temperature for 7 of 9 in our first test but only 1 of 11 in a second, where it gave 0.1 to 2 times the measured one, and it was far too high for a ferromagnetic iodide."}, "notes": ["These values belong to the calculated collinear order, which may well not be the real one, and another order would have others.", "The couplings are from the energies of collinear orders, with the relaxed crystal held. 9 runs were made, in cells of up to 36 atoms. The k-meshes have 12 to 32 points.", "The Curie–Weiss temperature is much rougher than an ordering temperature, and can have the wrong sign where couplings compete.", "A coupling's neighbours are the number of such pairs that an atom of its first site has, on average.", "With the same couplings, quantum spins S would have mean-field and Curie–Weiss temperatures (S + 1)/S times as large as these classical ones.", "With a U the couplings and magnons may still be too strong. Classical spins order too low, which can hide that in the temperature.", "The remaining notes are on the crystal's structure and ground state.", "In our tests on five chlorides and bromides, the gap in r²SCAN with a U was up to 1.5 eV too narrow.", "r²SCAN+U+rVV10 can choose the wrong magnetic order, or give one to a crystal that really has none."], "caution": "Some of these results are doubtful; see the notes after them.", "structure": {"cell": {"a": 6.425, "c": 13.624}, "sites": [["K", "2b", 0, 0, 0], ["Sc", "2c", "1/3", "2/3", 0.25], ["V", "2d", "2/3", "1/3", 0.25], ["Cl", "12i", -0.0003, 0.3653, 0.6455]], "relaxed_in": "r²SCAN+U+rVV10 (U = 1 eV on V)", "starting_structure": "a calculated one from the Alexandria database"}, "values": {"curie_temperature_K": 0.89, "mean_field_temperature_K": 1.8, "curie_weiss_temperature_K": 1.8, "model_keeps_the_order": true, "magnon_bandwidth_meV": 0.47, "mean_spins_with_what_they_induce_μB": {"V": 3.0}, "chief_couplings": [{"pair": "V–V", "distance_Å": 6.42, "neighbours": 6, "J_meV": 0.08}]}, "ground_state": {"method": "r²SCAN+U+rVV10", "program": "dft", "energy_above_hull_meV_per_atom": 6, "magnetic_order": "ferromagnetic", "kind_of_order_is_decided_in_this_method": false}, "notes_on_the_results": {"notes": ["They are fitted to E = −Σ J e·e over pairs of unit vectors, so a positive J favours parallel spins. There are 2 couplings, out to 7.8 Å, which take in those of longer bonds. Of the couplings, 1 is too small to tell from none, and taken as none. The fit misses the energies by 0.00 meV per spin, where those energies span 0.32 meV per spin.", "All of one atom's couplings add up to: V +0.47 meV.", "In the model this order is stable against every small turn, so no spiral, canting or other order lies lower.", "In one direction its order has next to no stiffness, since its layers or chains are hardly coupled or since couplings cancel, and a lone layer or chain of such spins never quite orders. So the Monte Carlo's figure is only an estimate: the temperature at which the order spreads across the finite sample that was simulated, or across one of its layers. Whether and where the real crystal orders would depend on its anisotropy and on quantum fluctuations, which are left out.", "The magnons are from linear spin-wave theory without anisotropy, and some spins twist almost freely, at least in one direction, so no stiffness is given for the long waves.", "The remaining notes are on the crystal's structure and ground state.", "The magnetic order is undecided, since the lowest states are too close to rank with confidence."]}, "run_times": {"this_property": ["r²SCAN+U+rVV10 single point, 2 runs (18 atoms, 32 k-points, spin-polarised): 32 to 37 s each on 4 vCPUs (Intel Xeon).", "r²SCAN+U+rVV10 single point, 7 runs (36 atoms, spin-polarised): from 9 s (16 k-points) to 36 s (12 k-points) on 16 vCPUs, summing to 2.3 min.", "UppASD, classical Heisenberg Monte Carlo temperature scan with the model's ground state and spin waves (2 spins and 6 couplings per cell, supercells of some thousands of spins): 24 s on 16 vCPUs (AMD EPYC).", "Together these used 48 vCPU-minutes."]}}